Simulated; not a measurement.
{"formula": "TiAuSi", "space_group": "Pnma", "property": "optical response and colour of a metal", "method": {"name": "r²SCAN", "program": "dft", "known_error": "In our tests on 21 metals, its reflectance near 633 nm missed the measured one by 4 percentage points in the median, but by 19 to 28 in copper, TiN and AuAl₂, and in an earlier test by 38 in VN."}, "notes": ["The spectrum is that of independent particles, without local fields or spin–orbit coupling. The free electrons' damping isn't calculated, but taken as 0.1 eV. The transitions between bands are smeared by 0.1 eV, and their lifetimes, which would smooth peaks and dips, are left out.", "A reflectance is a flat surface's at normal incidence, and the colour is that of its mirror reflection in daylight. They and ε are means over polarisations. The film is free-standing and has that mean ε, and the sunlight is AM1.5G. The sphere is far smaller than the wavelength, and a value for a range is a mean over photon energy.", "r²SCAN puts the filled d bands of Au too high, so any transitions from them begin too low, in a true metal by some tenths of an eV.", "The lowest plasmon is taken as the first energy at which ε₁ rises through zero with an ε₂ under 2, or under 5 if that zero is sharp. The strongest peak of energy loss can lie far higher. Over 8 eV ε₁ often grazes zero, so the plasmon can be many eV wide, and another zero could have counted. Its energy hasn't been tested against measurement."], "values": {"unscreened_plasma_energy_of_free_electrons_eV": 2.45, "least_unscreened_plasma_energy_over_polarisations_eV": 2.16, "polarisation_of_plasmon_and_onset": "along a", "lowest_plasmon_eV": 18.21, "interband_onset_eV": null, "reflectance_percent": {"450 nm": 48, "550 nm": 48, "633 nm": 51, "650 nm": 52}, "permittivity_at_633_nm": {"ε1": 4.5, "ε2": 21}, "interband_ε2": {"0.5 eV": 58, "0.75 eV": 23, "1 eV": 25, "1.25 eV": 20, "1.5 eV": 25, "2 eV": 20, "3 eV": 14, "5 eV": 11}, "colour_CIELAB": {"L*": 75, "a*": 2, "b*": 1, "C*": 2}, "sunlight_absorbed_by_an_opaque_piece_percent": 48, "daylight_through_a_10_nm_film_percent": 24, "width_of_hyperbolic_range_eV": 0.0, "absorption_of_a_small_sphere_in_water_um2_per_um3": {"400 to 700 nm": 13, "700 to 1350 nm": 4.5}, "mean_interband_ε2_from_800_to_2500_nm": 26}, "structure": {"cell": {"a": 6.432, "b": 3.895, "c": 7.535}, "sites": [["Ti", "4c", 0.0206, 0.25, 0.1745], ["Au", "4c", 0.1623, 0.25, 0.5732], ["Si", "4c", 0.2593, 0.25, 0.8824]], "relaxed_in": "r²SCAN", "starting_structure": "a calculated one from the Alexandria database"}, "ground_state": {"method": "r²SCAN", "program": "dft", "energy_above_hull_meV_per_atom": 48, "magnetic_order": "none"}, "notes_on_the_results": {"notes": ["The free electrons' plasma energy is 2.45 eV (2.9 along a, 2.2 along b and 2.2 along c). The plasmon is given for light polarised along a, where the crystal conducts best. That polarisation's ε₁ first rises through zero at 0.75 eV, but with an ε₂ of 23 that is too damped to count as a plasmon. The lowest zero that is sharp, or has little loss, is the plasmon at 18.21 eV.", "For light polarised along a, the ε₂ of the transitions between bands is already over 1 at 0.3 eV, the lowest energy that is looked at, so no onset is given. A clear window, in which it stays under 1 just above the plasmon, is looked for only where the plasmon lies under 5 eV.", "At 633 nm, depending on the polarisation, it reflects 48% along a, 52% along b and 53% along c, a contrast of 5 points.", "The absorption of a small sphere of it in water has no strong, clear peak between 0.5 and 5 eV, but rises to 47 μm² per μm³ by 5 eV. The sphere's plasmon needs ε₁ near −3.5 and a small ε₂.", "From 4.31 eV to 4.93 eV, ε₁ is negative for one polarisation and positive for another, and that is the widest of several such stretches. But to count as hyperbolic it has to be larger in size than ε₂ in both, and no such range is 0.05 eV wide. Within that stretch it comes nearest at 4.81 eV, where ε is −0.36 + 11i along a, −1.4 + 12i along b and 1.4 + 11i along c."]}, "run_times": {"this_property": ["r²SCAN single point with independent-particle optics (12 atoms, 320 k-points, 160-point k-mesh for the optics, 150 bands, k·p interpolation between the k-points): 91 s on 4 vCPUs (AMD EPYC)."]}}